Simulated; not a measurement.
{"series": "Ions by the loss of Cl from MH2Cl, in the gas", "what_changes": "the central atom, M", "about": "These values are gathered from the members' own records, and the series may have further members that aren't given here. A pair of members is compared in the methods that have both. The methods disagree on it if two put it in opposite orders, each by more than any stated margin, and it's otherwise too close to tell if one is within that margin. Signs are counted likewise. A percentage is null where the mean size is within the margin. Agreement between methods doesn't show that they're right.", "quantities": [{"quantity": "the threshold at 0 K of dissociative attachment, with the electron on what is lost, in eV", "methods_and_checks": ["A threshold is the least energy that an electron has to bring for the parts at rest, with no barrier or resonance calculated, and a negative one means that the step gives out energy. Single points in PySCF, in a triple-zeta basis with diffuse functions (quadruple zeta for CCSD(T)), on ωB97X-D3(BJ) structures, with a shared spin–orbit shift and, unless the value is vertical, zero-point energy. A member may never have been made. Each ion has the lowest form that any start reached. Other isomers weren't searched for, and may lie lower. Thresholds of attachment aren't checked against measurements."], "members": [{"member": "e⁻ + TiH2Cl → TiH2 + Cl⁻", "ωB97M-V": 1.07, "PBE0-D3(BJ)": 1.13, "r²SCAN-D4": 1.23, "B2GP-PLYP-D3(BJ)": 1.2, "CCSD(T)": 1.32}, {"member": "e⁻ + ZrH2Cl → ZrH2 + Cl⁻", "note": "ZrH2Cl keeps 1 imaginary mode, of up to 67i cm⁻¹, which pushing the atoms that way didn't remove.", "ωB97M-V": 1.77, "PBE0-D3(BJ)": 1.73, "r²SCAN-D4": 1.72, "B2GP-PLYP-D3(BJ)": 1.88, "CCSD(T)": 1.88}, {"member": "e⁻ + HfH2Cl → HfH2 + Cl⁻", "note": "In ωB97M-V, HfH2 is a mixture of spins (⟨S²⟩ is 0.32, against 0.00 for a pure singlet), and no energy is corrected for that.", "ωB97M-V": 1.81, "PBE0-D3(BJ)": 1.92, "r²SCAN-D4": 1.98, "B2GP-PLYP-D3(BJ)": 2.01, "CCSD(T)": 1.86}, {"member": "e⁻ + TaH2Cl → TaH2 + Cl⁻", "note": "The doublet of TaH2 lies too close to its quartet to be sure of its spin.", "ωB97M-V": 1.68, "PBE0-D3(BJ)": 1.67, "r²SCAN-D4": 1.7, "B2GP-PLYP-D3(BJ)": 1.8, "CCSD(T)": 1.73}, {"member": "e⁻ + MoH2Cl → MoH2 + Cl⁻", "ωB97M-V": 0.39, "PBE0-D3(BJ)": 0.39, "r²SCAN-D4": 0.44, "B2GP-PLYP-D3(BJ)": 0.47, "CCSD(T)": 0.39}, {"member": "e⁻ + WH2Cl → WH2 + Cl⁻", "ωB97M-V": 0.93, "PBE0-D3(BJ)": 0.9, "r²SCAN-D4": 0.94, "B2GP-PLYP-D3(BJ)": 1.02, "CCSD(T)": 0.89}, {"member": "e⁻ + RuH2Cl → RuH2 + Cl⁻", "note": "One start of RuH2Cl rearranged or fell apart, and ended 0.3 eV lower in the search's def2-SVP. The values are for the intact form.", "ωB97M-V": -0.19, "PBE0-D3(BJ)": -0.14, "r²SCAN-D4": -0.01, "B2GP-PLYP-D3(BJ)": -0.1, "CCSD(T)": -0.12}, {"member": "e⁻ + CoH2Cl → CoH2 + Cl⁻", "note": "The methods disagree on the spin of CoH2Cl: the quintet is lower in PBE0-D3(BJ), by up to 0.13 eV. The relaxed CoH2Cl is taken as the singlet in every method. ωB97M-V is 0.40 eV from CCSD(T) for this value, so the main value is unsure. Its own record has more doubts.", "ωB97M-V": -1.31, "PBE0-D3(BJ)": -1.4, "r²SCAN-D4": -0.71, "B2GP-PLYP-D3(BJ)": -1.03, "CCSD(T)": -0.91}, {"member": "e⁻ + RhH2Cl → RhH2 + Cl⁻", "note": "One start of RhH2Cl rearranged or fell apart, and ended 0.2 eV lower in the search's def2-SVP. The values are for the intact form.", "ωB97M-V": -0.5, "PBE0-D3(BJ)": -0.43, "r²SCAN-D4": -0.29, "B2GP-PLYP-D3(BJ)": -0.36, "CCSD(T)": -0.37}, {"member": "e⁻ + IrH2Cl → IrH2 + Cl⁻", "ωB97M-V": -0.17, "PBE0-D3(BJ)": -0.1, "r²SCAN-D4": -0.03, "B2GP-PLYP-D3(BJ)": -0.1, "CCSD(T)": -0.14}, {"member": "e⁻ + AlH2Cl → AlH2 + Cl⁻", "ωB97M-V": 1.63, "PBE0-D3(BJ)": 1.48, "r²SCAN-D4": 1.48, "B2GP-PLYP-D3(BJ)": 1.58, "CCSD(T)": 1.62}, {"member": "e⁻ + GaH2Cl → GaH2 + Cl⁻", "ωB97M-V": 0.97, "PBE0-D3(BJ)": 0.99, "r²SCAN-D4": 0.97, "B2GP-PLYP-D3(BJ)": 1.04, "CCSD(T)": 1.04}, {"member": "e⁻ + InH2Cl → InH2 + Cl⁻", "ωB97M-V": 0.64, "PBE0-D3(BJ)": 0.63, "r²SCAN-D4": 0.6, "B2GP-PLYP-D3(BJ)": 0.66, "CCSD(T)": 0.67}, {"member": "e⁻ + CH2Cl → CH2 + Cl⁻", "ωB97M-V": 0.52, "PBE0-D3(BJ)": 0.6, "r²SCAN-D4": 0.47, "B2GP-PLYP-D3(BJ)": 0.47, "CCSD(T)": 0.47}, {"member": "e⁻ + SiH2Cl → SiH2 + Cl⁻", "ωB97M-V": 0.02, "PBE0-D3(BJ)": 0.36, "r²SCAN-D4": 0.47, "B2GP-PLYP-D3(BJ)": 0.21, "CCSD(T)": 0.1}, {"member": "e⁻ + GeH2Cl → GeH2 + Cl⁻", "ωB97M-V": -0.61, "PBE0-D3(BJ)": -0.38, "r²SCAN-D4": -0.3, "B2GP-PLYP-D3(BJ)": -0.48, "CCSD(T)": -0.56}, {"member": "e⁻ + SnH2Cl → SnH2 + Cl⁻", "ωB97M-V": -0.73, "PBE0-D3(BJ)": -0.59, "r²SCAN-D4": -0.53, "B2GP-PLYP-D3(BJ)": -0.71, "CCSD(T)": -0.75}, {"member": "e⁻ + NH2Cl → NH2 + Cl⁻", "ωB97M-V": -0.97, "PBE0-D3(BJ)": -0.96, "r²SCAN-D4": -1.12, "B2GP-PLYP-D3(BJ)": -1.07, "CCSD(T)": -1.01}, {"member": "e⁻ + PH2Cl → PH2 + Cl⁻", "ωB97M-V": -0.2, "PBE0-D3(BJ)": -0.21, "r²SCAN-D4": -0.32, "B2GP-PLYP-D3(BJ)": -0.29, "CCSD(T)": -0.28}, {"member": "e⁻ + AsH2Cl → AsH2 + Cl⁻", "ωB97M-V": -0.45, "PBE0-D3(BJ)": -0.38, "r²SCAN-D4": -0.46, "B2GP-PLYP-D3(BJ)": -0.44, "CCSD(T)": -0.45}, {"member": "e⁻ + SbH2Cl → SbH2 + Cl⁻", "ωB97M-V": -0.38, "PBE0-D3(BJ)": -0.31, "r²SCAN-D4": -0.37, "B2GP-PLYP-D3(BJ)": -0.35, "CCSD(T)": -0.35}], "agreement": {"margin": 0.05, "all methods": {"on_each_member's_sign": {"agree": 18, "disagree": 0, "too_close_to_tell": 3}, "on_each_pair's_order": {"agree": 190, "disagree": 4, "too_close_to_tell": 16}}, "PBE0-D3(BJ) against ωB97M-V": {"on_each_member's_sign": {"agree": 20, "disagree": 0, "too_close_to_tell": 1}, "on_each_pair's_order": {"agree": 199, "disagree": 0, "too_close_to_tell": 11}, "mean_difference": 0.0467, "mean_absolute_difference_as_percent_of_the_mean_size": 9.8, "mean_absolute_difference_in_changes_between_members_as_percent_of_their_mean_size": 10.1}, "r²SCAN-D4 against ωB97M-V": {"on_each_member's_sign": {"agree": 18, "disagree": 0, "too_close_to_tell": 3}, "on_each_pair's_order": {"agree": 191, "disagree": 4, "too_close_to_tell": 15}, "mean_difference": 0.0924, "mean_absolute_difference_as_percent_of_the_mean_size": 18.2, "mean_absolute_difference_in_changes_between_members_as_percent_of_their_mean_size": 19.0}, "B2GP-PLYP-D3(BJ) against ωB97M-V": {"on_each_member's_sign": {"agree": 20, "disagree": 0, "too_close_to_tell": 1}, "on_each_pair's_order": {"agree": 199, "disagree": 0, "too_close_to_tell": 11}, "mean_difference": 0.071, "mean_absolute_difference_as_percent_of_the_mean_size": 12.2, "mean_absolute_difference_in_changes_between_members_as_percent_of_their_mean_size": 9.9}, "CCSD(T) against ωB97M-V": {"on_each_member's_sign": {"agree": 20, "disagree": 0, "too_close_to_tell": 1}, "on_each_pair's_order": {"agree": 201, "disagree": 1, "too_close_to_tell": 8}, "mean_difference": 0.0529, "mean_absolute_difference_as_percent_of_the_mean_size": 9.4, "mean_absolute_difference_in_changes_between_members_as_percent_of_their_mean_size": 9.7}}}, {"quantity": "the threshold at 0 K of dissociative ionisation, in eV", "methods_and_checks": ["A threshold is the least energy that an electron has to bring for the parts at rest, with no barrier or resonance calculated, and a negative one means that the step gives out energy. Single points in PySCF, in a triple-zeta basis with diffuse functions (quadruple zeta for CCSD(T)), on ωB97X-D3(BJ) structures, with a shared spin–orbit shift and, unless the value is vertical, zero-point energy. A member may never have been made. Each ion has the lowest form that any start reached. Other isomers weren't searched for, and may lie lower. The check that follows covers only the members that are marked as within it. On 16 measured thresholds of dissociative ionisation (of halomethanes, three hydrides and three carbonyls), ωB97M-V is off by a mean of 0.25 eV (2.1%), which passes the limit of 3% that was set beforehand, as do its trends."], "members": [{"member": "e⁻ + TiH2Cl → TiH2⁺ (rearranged) + Cl + 2 e⁻", "note": "TiH2⁺ has 1 new H–H contact at a bonding distance (0.77 Å). So this value isn't comparable with an intact ion's. ωB97M-V is 0.40 eV from CCSD(T) for this value, so the main value is unsure.", "ωB97M-V": 11.55, "PBE0-D3(BJ)": 11.5, "r²SCAN-D4": 11.7, "B2GP-PLYP-D3(BJ)": 11.53, "CCSD(T)": 11.95}, {"member": "e⁻ + ZrH2Cl → ZrH2⁺ + Cl + 2 e⁻", "note": "ZrH2Cl keeps 1 imaginary mode, of up to 67i cm⁻¹, which pushing the atoms that way didn't remove.", "ωB97M-V": 12.22, "PBE0-D3(BJ)": 12.28, "r²SCAN-D4": 12.45, "B2GP-PLYP-D3(BJ)": 12.35, "CCSD(T)": 12.37}, {"member": "e⁻ + HfH2Cl → HfH2⁺ + Cl + 2 e⁻", "ωB97M-V": 12.47, "PBE0-D3(BJ)": 12.46, "r²SCAN-D4": 12.62, "B2GP-PLYP-D3(BJ)": 12.48, "CCSD(T)": 12.46}, {"member": "e⁻ + TaH2Cl → TaH2⁺ + Cl + 2 e⁻", "ωB97M-V": 12.61, "PBE0-D3(BJ)": 12.65, "r²SCAN-D4": 12.75, "B2GP-PLYP-D3(BJ)": 12.6, "CCSD(T)": 12.6}, {"member": "e⁻ + MoH2Cl → MoH2⁺ (rearranged) + Cl + 2 e⁻", "note": "MoH2⁺ has 1 new H–H contact at a bonding distance (0.77 Å). So this value isn't comparable with an intact ion's.", "ωB97M-V": 10.97, "PBE0-D3(BJ)": 11.03, "r²SCAN-D4": 11.34, "B2GP-PLYP-D3(BJ)": 10.94, "CCSD(T)": 10.93}, {"member": "e⁻ + WH2Cl → WH2⁺ (rearranged) + Cl + 2 e⁻", "note": "WH2⁺ has 1 new H–H contact at a bonding distance (0.80 Å). So this value isn't comparable with an intact ion's.", "ωB97M-V": 12.82, "PBE0-D3(BJ)": 12.76, "r²SCAN-D4": 12.94, "B2GP-PLYP-D3(BJ)": 12.79, "CCSD(T)": 12.61}, {"member": "e⁻ + RuH2Cl → RuH2⁺ (rearranged) + Cl + 2 e⁻", "note": "RuH2⁺ has 1 new H–H contact at a bonding distance (0.82 Å). So this value isn't comparable with an intact ion's. One start of RuH2Cl rearranged or fell apart, and ended 0.3 eV lower in the search's def2-SVP. The values are for the intact form.", "ωB97M-V": 10.72, "PBE0-D3(BJ)": 10.83, "r²SCAN-D4": 11.25, "B2GP-PLYP-D3(BJ)": 10.75, "CCSD(T)": 10.82}, {"member": "e⁻ + CoH2Cl → CoH2⁺ (rearranged) + Cl + 2 e⁻", "note": "CoH2⁺ has 1 new H–H contact at a bonding distance (0.79 Å). So this value isn't comparable with an intact ion's. The methods disagree on the spin of CoH2Cl: the quintet is lower in PBE0-D3(BJ), by up to 0.13 eV. The relaxed CoH2Cl is taken as the singlet in every method. ωB97M-V is 0.48 eV from CCSD(T) for this value, so the main value is unsure. Its own record has more doubts.", "ωB97M-V": 9.6, "PBE0-D3(BJ)": 9.55, "r²SCAN-D4": 10.39, "B2GP-PLYP-D3(BJ)": 9.55, "CCSD(T)": 10.08}, {"member": "e⁻ + IrH2Cl → IrH2⁺ + Cl + 2 e⁻", "ωB97M-V": 12.15, "PBE0-D3(BJ)": 12.19, "r²SCAN-D4": 12.35, "B2GP-PLYP-D3(BJ)": 12.21, "CCSD(T)": 12.16}, {"member": "e⁻ + AlH2Cl → AlH2⁺ + Cl + 2 e⁻", "ωB97M-V": 12.18, "PBE0-D3(BJ)": 12.22, "r²SCAN-D4": 12.34, "B2GP-PLYP-D3(BJ)": 12.14, "CCSD(T)": 12.24}, {"member": "e⁻ + GaH2Cl → GaH2⁺ + Cl + 2 e⁻", "ωB97M-V": 11.52, "PBE0-D3(BJ)": 11.55, "r²SCAN-D4": 11.7, "B2GP-PLYP-D3(BJ)": 11.5, "CCSD(T)": 11.56}, {"member": "e⁻ + InH2Cl → InH2⁺ + Cl + 2 e⁻", "ωB97M-V": 10.88, "PBE0-D3(BJ)": 10.85, "r²SCAN-D4": 10.96, "B2GP-PLYP-D3(BJ)": 10.82, "CCSD(T)": 10.87}, {"member": "e⁻ + CH2Cl → CH2⁺ + Cl + 2 e⁻", "ωB97M-V": 14.38, "PBE0-D3(BJ)": 14.6, "r²SCAN-D4": 14.64, "B2GP-PLYP-D3(BJ)": 14.23, "CCSD(T)": 14.33}, {"member": "e⁻ + SiH2Cl → SiH2⁺ + Cl + 2 e⁻", "ωB97M-V": 12.65, "PBE0-D3(BJ)": 12.81, "r²SCAN-D4": 12.91, "B2GP-PLYP-D3(BJ)": 12.62, "CCSD(T)": 12.73}, {"member": "e⁻ + GeH2Cl → GeH2⁺ (as loosely held pieces) + Cl + 2 e⁻", "note": "GeH2⁺ has 2 stretched or broken Ge–H bonds (2.19 Å) and 1 new H–H contact at a bonding distance (0.77 Å). Without the long bonds, its pieces are Ge (Hirshfeld charge +0.82) and H2 (Hirshfeld charge +0.18). So this value isn't comparable with an intact ion's.", "ωB97M-V": 11.72, "PBE0-D3(BJ)": 11.94, "r²SCAN-D4": 12.17, "B2GP-PLYP-D3(BJ)": 11.77, "CCSD(T)": 11.85}, {"member": "e⁻ + SnH2Cl → SnH2⁺ (as loosely held pieces) + Cl + 2 e⁻", "note": "SnH2⁺ has 2 stretched or broken Sn–H bonds (2.47 Å) and 1 new H–H contact at a bonding distance (0.76 Å). Without the long bonds, its pieces are Sn (Hirshfeld charge +0.86) and H2 (Hirshfeld charge +0.14). So this value isn't comparable with an intact ion's.", "ωB97M-V": 10.57, "PBE0-D3(BJ)": 10.68, "r²SCAN-D4": 10.86, "B2GP-PLYP-D3(BJ)": 10.42, "CCSD(T)": 10.52}, {"member": "e⁻ + NH2Cl → NH2⁺ + Cl + 2 e⁻", "ωB97M-V": 13.72, "PBE0-D3(BJ)": 13.66, "r²SCAN-D4": 13.53, "B2GP-PLYP-D3(BJ)": 13.52, "CCSD(T)": 13.64}, {"member": "e⁻ + PH2Cl → PH2⁺ + Cl + 2 e⁻", "ωB97M-V": 13.06, "PBE0-D3(BJ)": 13.3, "r²SCAN-D4": 13.41, "B2GP-PLYP-D3(BJ)": 13.01, "CCSD(T)": 13.04}, {"member": "e⁻ + AsH2Cl → AsH2⁺ + Cl + 2 e⁻", "ωB97M-V": 12.44, "PBE0-D3(BJ)": 12.63, "r²SCAN-D4": 12.78, "B2GP-PLYP-D3(BJ)": 12.41, "CCSD(T)": 12.42}, {"member": "e⁻ + SbH2Cl → SbH2⁺ + Cl + 2 e⁻", "ωB97M-V": 11.83, "PBE0-D3(BJ)": 11.94, "r²SCAN-D4": 12.07, "B2GP-PLYP-D3(BJ)": 11.77, "CCSD(T)": 11.77}], "agreement": {"margin": 0.05, "all methods": {"on_each_member's_sign": {"agree": 20, "disagree": 0}, "on_each_pair's_order": {"agree": 177, "disagree": 7, "too_close_to_tell": 6}}, "PBE0-D3(BJ) against ωB97M-V": {"on_each_member's_sign": {"agree": 20, "disagree": 0}, "on_each_pair's_order": {"agree": 181, "disagree": 0, "too_close_to_tell": 9}, "mean_difference": 0.0685, "mean_absolute_difference_as_percent_of_the_mean_size": 0.8, "mean_absolute_difference_in_changes_between_members_as_percent_of_their_mean_size": 8.9}, "r²SCAN-D4 against ωB97M-V": {"on_each_member's_sign": {"agree": 20, "disagree": 0}, "on_each_pair's_order": {"agree": 181, "disagree": 2, "too_close_to_tell": 7}, "mean_difference": 0.255, "mean_absolute_difference_as_percent_of_the_mean_size": 2.3, "mean_absolute_difference_in_changes_between_members_as_percent_of_their_mean_size": 16.2}, "B2GP-PLYP-D3(BJ) against ωB97M-V": {"on_each_member's_sign": {"agree": 20, "disagree": 0}, "on_each_pair's_order": {"agree": 184, "disagree": 0, "too_close_to_tell": 6}, "mean_difference": -0.0325, "mean_absolute_difference_as_percent_of_the_mean_size": 0.5, "mean_absolute_difference_in_changes_between_members_as_percent_of_their_mean_size": 6.3}, "CCSD(T) against ωB97M-V": {"on_each_member's_sign": {"agree": 20, "disagree": 0}, "on_each_pair's_order": {"agree": 178, "disagree": 4, "too_close_to_tell": 8}, "mean_difference": 0.0445, "mean_absolute_difference_as_percent_of_the_mean_size": 0.8, "mean_absolute_difference_in_changes_between_members_as_percent_of_their_mean_size": 12.5}}}, {"quantity": "the threshold at 0 K of dissociative attachment, with the electron on what remains, in eV", "methods_and_checks": ["A threshold is the least energy that an electron has to bring for the parts at rest, with no barrier or resonance calculated, and a negative one means that the step gives out energy. Single points in PySCF, in a triple-zeta basis with diffuse functions (quadruple zeta for CCSD(T)), on ωB97X-D3(BJ) structures, with a shared spin–orbit shift and, unless the value is vertical, zero-point energy. A member may never have been made. Each ion has the lowest form that any start reached. Other isomers weren't searched for, and may lie lower. Thresholds of attachment aren't checked against measurements."], "members": [{"member": "e⁻ + TiH2Cl → TiH2⁻ + Cl", "note": "The doublet of TiH2⁻ lies too close to its quartet to be sure of its spin.", "ωB97M-V": 4.11, "PBE0-D3(BJ)": 3.99, "r²SCAN-D4": 4.12, "B2GP-PLYP-D3(BJ)": 4.2, "CCSD(T)": 4.25}, {"member": "e⁻ + ZrH2Cl → ZrH2⁻ + Cl", "note": "ZrH2Cl keeps 1 imaginary mode, of up to 67i cm⁻¹, which pushing the atoms that way didn't remove. In the reference determinant of B2GP-PLYP-D3(BJ), ZrH2⁻ is a mixture of spins (⟨S²⟩ is 1.32, against 0.75 for a pure doublet), which makes B2GP-PLYP-D3(BJ) less sure.", "ωB97M-V": 4.65, "PBE0-D3(BJ)": 4.64, "r²SCAN-D4": 4.66, "B2GP-PLYP-D3(BJ)": 4.81, "CCSD(T)": 4.54}, {"member": "e⁻ + HfH2Cl → HfH2⁻ + Cl", "note": "In the reference determinant of B2GP-PLYP-D3(BJ), HfH2⁻ is a mixture of spins (⟨S²⟩ is 1.10, against 0.75 for a pure doublet), which makes B2GP-PLYP-D3(BJ) less sure.", "ωB97M-V": 4.86, "PBE0-D3(BJ)": 4.86, "r²SCAN-D4": 4.92, "B2GP-PLYP-D3(BJ)": 5.01, "CCSD(T)": 4.71}, {"member": "e⁻ + TaH2Cl → TaH2⁻ + Cl", "note": "The methods disagree on the spin of TaH2⁻: the quintet is lower in PBE0-D3(BJ) and r²SCAN-D4, by up to 0.20 eV. The relaxed TaH2⁻ is taken as the triplet in every method. In the reference determinant of B2GP-PLYP-D3(BJ), TaH2⁻ is a mixture of spins (⟨S²⟩ is 2.36, against 2.00 for a pure triplet), which makes B2GP-PLYP-D3(BJ) less sure.", "ωB97M-V": 4.36, "PBE0-D3(BJ)": 4.39, "r²SCAN-D4": 4.5, "B2GP-PLYP-D3(BJ)": 4.49, "CCSD(T)": 4.19}, {"member": "e⁻ + MoH2Cl → MoH2⁻ + Cl", "ωB97M-V": 2.96, "PBE0-D3(BJ)": 2.92, "r²SCAN-D4": 3.04, "B2GP-PLYP-D3(BJ)": 3.04, "CCSD(T)": 2.84}, {"member": "e⁻ + WH2Cl → WH2⁻ + Cl", "ωB97M-V": 3.78, "PBE0-D3(BJ)": 3.67, "r²SCAN-D4": 3.79, "B2GP-PLYP-D3(BJ)": 3.89, "CCSD(T)": 3.61}, {"member": "e⁻ + RuH2Cl → RuH2⁻ + Cl", "note": "One start of RuH2Cl rearranged or fell apart, and ended 0.3 eV lower in the search's def2-SVP. The values are for the intact form.", "ωB97M-V": 2.34, "PBE0-D3(BJ)": 2.51, "r²SCAN-D4": 2.71, "B2GP-PLYP-D3(BJ)": 2.43, "CCSD(T)": 2.33}, {"member": "e⁻ + CoH2Cl → CoH2⁻ + Cl", "note": "The methods disagree on the spin of CoH2Cl: the quintet is lower in PBE0-D3(BJ), by up to 0.13 eV. The relaxed CoH2Cl is taken as the singlet in every method. ωB97M-V is 0.43 eV from CCSD(T) for this value, so the main value is unsure. Its own record has more doubts.", "ωB97M-V": 0.81, "PBE0-D3(BJ)": 0.76, "r²SCAN-D4": 1.2, "B2GP-PLYP-D3(BJ)": 0.9, "CCSD(T)": 1.24}, {"member": "e⁻ + IrH2Cl → IrH2⁻ + Cl", "note": "The methods disagree on the spin of IrH2⁻: the triplet is lower in ωB97M-V, by up to 0.03 eV. The relaxed IrH2⁻ is taken as the singlet in every method. ωB97M-V is 0.37 eV from CCSD(T) for this value, so the main value is unsure.", "ωB97M-V": 2.68, "PBE0-D3(BJ)": 2.6, "r²SCAN-D4": 2.63, "B2GP-PLYP-D3(BJ)": 2.39, "CCSD(T)": 2.3}, {"member": "e⁻ + AlH2Cl → AlH2⁻ + Cl", "ωB97M-V": 4.1, "PBE0-D3(BJ)": 4.01, "r²SCAN-D4": 4.12, "B2GP-PLYP-D3(BJ)": 4.16, "CCSD(T)": 4.02}, {"member": "e⁻ + GaH2Cl → GaH2⁻ + Cl", "ωB97M-V": 3.37, "PBE0-D3(BJ)": 3.39, "r²SCAN-D4": 3.43, "B2GP-PLYP-D3(BJ)": 3.47, "CCSD(T)": 3.37}, {"member": "e⁻ + InH2Cl → InH2⁻ + Cl", "ωB97M-V": 2.86, "PBE0-D3(BJ)": 2.83, "r²SCAN-D4": 2.86, "B2GP-PLYP-D3(BJ)": 2.85, "CCSD(T)": 2.78}, {"member": "e⁻ + CH2Cl → CH2⁻ + Cl", "ωB97M-V": 3.45, "PBE0-D3(BJ)": 3.58, "r²SCAN-D4": 3.51, "B2GP-PLYP-D3(BJ)": 3.43, "CCSD(T)": 3.35}, {"member": "e⁻ + SiH2Cl → SiH2⁻ + Cl", "ωB97M-V": 2.62, "PBE0-D3(BJ)": 2.64, "r²SCAN-D4": 2.67, "B2GP-PLYP-D3(BJ)": 2.69, "CCSD(T)": 2.56}, {"member": "e⁻ + GeH2Cl → GeH2⁻ + Cl", "ωB97M-V": 1.97, "PBE0-D3(BJ)": 1.98, "r²SCAN-D4": 1.97, "B2GP-PLYP-D3(BJ)": 2.0, "CCSD(T)": 1.9}, {"member": "e⁻ + SnH2Cl → SnH2⁻ + Cl", "ωB97M-V": 1.72, "PBE0-D3(BJ)": 1.69, "r²SCAN-D4": 1.7, "B2GP-PLYP-D3(BJ)": 1.68, "CCSD(T)": 1.6}, {"member": "e⁻ + NH2Cl → NH2⁻ + Cl", "ωB97M-V": 1.94, "PBE0-D3(BJ)": 2.02, "r²SCAN-D4": 1.92, "B2GP-PLYP-D3(BJ)": 1.79, "CCSD(T)": 1.79}, {"member": "e⁻ + PH2Cl → PH2⁻ + Cl", "ωB97M-V": 2.15, "PBE0-D3(BJ)": 2.16, "r²SCAN-D4": 2.12, "B2GP-PLYP-D3(BJ)": 2.11, "CCSD(T)": 2.03}, {"member": "e⁻ + AsH2Cl → AsH2⁻ + Cl", "ωB97M-V": 1.94, "PBE0-D3(BJ)": 1.98, "r²SCAN-D4": 1.95, "B2GP-PLYP-D3(BJ)": 1.94, "CCSD(T)": 1.85}, {"member": "e⁻ + SbH2Cl → SbH2⁻ + Cl", "ωB97M-V": 1.88, "PBE0-D3(BJ)": 1.91, "r²SCAN-D4": 1.92, "B2GP-PLYP-D3(BJ)": 1.92, "CCSD(T)": 1.84}], "agreement": {"margin": 0.05, "all methods": {"on_each_member's_sign": {"agree": 20, "disagree": 0}, "on_each_pair's_order": {"agree": 178, "disagree": 4, "too_close_to_tell": 8}}, "PBE0-D3(BJ) against ωB97M-V": {"on_each_member's_sign": {"agree": 20, "disagree": 0}, "on_each_pair's_order": {"agree": 185, "disagree": 0, "too_close_to_tell": 5}, "mean_difference": -0.001, "mean_absolute_difference_as_percent_of_the_mean_size": 1.9, "mean_absolute_difference_in_changes_between_members_as_percent_of_their_mean_size": 6.4}, "r²SCAN-D4 against ωB97M-V": {"on_each_member's_sign": {"agree": 20, "disagree": 0}, "on_each_pair's_order": {"agree": 180, "disagree": 1, "too_close_to_tell": 9}, "mean_difference": 0.0595, "mean_absolute_difference_as_percent_of_the_mean_size": 2.4, "mean_absolute_difference_in_changes_between_members_as_percent_of_their_mean_size": 8.4}, "B2GP-PLYP-D3(BJ) against ωB97M-V": {"on_each_member's_sign": {"agree": 20, "disagree": 0}, "on_each_pair's_order": {"agree": 181, "disagree": 2, "too_close_to_tell": 7}, "mean_difference": 0.0325, "mean_absolute_difference_as_percent_of_the_mean_size": 3.0, "mean_absolute_difference_in_changes_between_members_as_percent_of_their_mean_size": 8.7}, "CCSD(T) against ωB97M-V": {"on_each_member's_sign": {"agree": 20, "disagree": 0}, "on_each_pair's_order": {"agree": 180, "disagree": 2, "too_close_to_tell": 8}, "mean_difference": -0.0725, "mean_absolute_difference_as_percent_of_the_mean_size": 4.4, "mean_absolute_difference_in_changes_between_members_as_percent_of_their_mean_size": 11.1}}}]}